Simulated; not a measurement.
{"formula": "Sc2MnSi2", "space_group": "C2/m", "property": "magnetic ground state among collinear orders", "method": {"name": "r²SCAN", "program": "dft", "known_error": "On metals of V to Ni other than oxides and halides in our tests, it told rightly whether a magnet has a net moment or is an antiferromagnet in 82 of 96, made strong magnets' net moments 14% too large on average, and gave moments to 13 of 22 that have no magnetic order. Its competing phases and elements may have used any of our builds. Put on one zero, their energies agreed within 0.13 meV per atom in nine of ten, but about one magnetic run in fifty ended in another state."}, "notes": ["The moments are spins alone, and a site's is that within a sphere whose radius is about 0.4 of its atom's shortest bond.", "A label such as Sc1 counts that element's sites, in the structure's order.", "Plain r²SCAN's moments in the antiferromagnetic metals that we tested were about right where the measured ones are large, but 1 to 2 μB too high where those are about 2 μB or less. Plain r²SCAN also gives moments, small or large, to many metals that have no magnetic order."], "caution": "Some of these results are doubtful; see the notes after them.", "values": {"magnetic_order": "antiferromagnetic", "kind_of_order_is_decided_in_this_method": true, "net_moment_μB_per_formula_unit": 0.0, "site_moments_μB": {"Sc1": [0.07, -0.07], "Sc2": [0.18, -0.18], "Mn": [3.05, -3.05]}, "list_of_orders": [{"order": "the ground state's order (spins opposed in all of the Mn–Mn pairs at 2.97 Å, all at 5.02 Å and all at 6.39 Å)", "energy_meV_per_magnetic_atom": -111}, {"order": "spins opposed in all of the Mn–Mn pairs at 2.97 Å, all at 5.02 Å and 2/3 at 6.39 Å", "energy_meV_per_magnetic_atom": -76}, {"order": "spins opposed in none of the Mn–Mn pairs at 2.97 Å, none at 5.02 Å and 1/3 at 6.39 Å", "energy_meV_per_magnetic_atom": -25}, {"order": "spins opposed in none of the Mn–Mn pairs at 2.97 Å, all at 5.02 Å and all at 6.39 Å", "energy_meV_per_magnetic_atom": -16.8}, {"order": "parallel spins", "energy_meV_per_magnetic_atom": 0}]}, "structure": {"cell": {"a": 10.208, "b": 4.003, "c": 9.495, "beta": 117.76}, "sites": [["Sc", "4i", 0.0066, 0, 0.1777], ["Sc", "4i", 0.1844, 0, 0.6073], ["Mn", "4i", 0.2758, 0, 0.1326], ["Si", "4i", 0.366, 0, 0.9342], ["Si", "4i", 0.4832, 0, 0.6167]], "relaxed_in": "r²SCAN", "starting_structure": "a calculated one from the Alexandria database"}, "ground_state": {"method": "r²SCAN", "program": "dft", "energy_above_hull_meV_per_atom": 1}, "notes_on_the_results": {"notes": ["By their coarse meshes of k-points, the list's energies can be several meV off.", "Spins are opposed in all of the Mn–Mn pairs at 3.06 Å and in none at 4.00 Å. The spins form alternating (001) layers, 2.2 to 6.2 Å apart.", "This is the lowest state found from 13 collinear starts. The list's distances and energies, per Mn, are from rougher runs with fewer k-points, on the structure relaxed from parallel spins. With the two compared states relaxed and with the full k-points, this state lies 132 meV per Mn below parallel spins. The list leaves out further states, from −0.1 up."]}}